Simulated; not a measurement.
{"formula": "LiSrAl3N4", "space_group": "P-1", "property": "the band gap in the modified Becke–Johnson potential, a semilocal stand-in for a hybrid", "method": {"name": "the mBJ potential, starting from the crystal as relaxed in r²SCAN", "program": "VASP 6.6.1", "run_in": "mBJ", "in_general": "Tran and Blaha's potential (2009) is made for gaps. It is self-consistent on the ground state's structure and magnetic order, without spin–orbit coupling. In our tests against measured gaps, it erred by 0.2 eV without bias for 29 common s–p semiconductors, where r²SCAN was 0.55 too low. mBJ averaged 0.7 too low for wide-gap insulators, 0.4 for empty d shells and 1.3 for copper(I). Open d shells can be far off. VASP gives the potential and its levels, and our own scripts find the band edges.", "caveats": ["The authors of mBJ fitted its two parameters to the measured band gaps of 23 solids, and this crystal may have been among them."]}, "structure": {"cell": {"a": 5.838, "b": 7.473, "c": 9.917, "alpha": 83.63, "beta": 76.83, "gamma": 79.59}, "sites": [["Li", "2i", 0.0313, 0.1738, 0.3881], ["Li", "2i", 0.2897, 0.3203, 0.8552], ["Sr", "2i", 0.4762, 0.1159, 0.1283], ["Sr", "2i", 0.4957, 0.366, 0.3727], ["Al", "2i", 0.031, 0.939, 0.1244], ["Al", "2i", 0.0524, 0.4543, 0.6232], ["Al", "2i", 0.0635, 0.7035, 0.8669], ["Al", "2i", 0.3216, 0.057, 0.6003], ["Al", "2i", 0.325, 0.5597, 0.1019], ["Al", "2i", 0.3318, 0.7915, 0.3525], ["N", "2i", 0.1144, 0.4171, 0.2202], ["N", "2i", 0.1263, 0.145, 0.9957], ["N", "2i", 0.1507, 0.6324, 0.4716], ["N", "2i", 0.1589, 0.9093, 0.7387], ["N", "2i", 0.3018, 0.7908, 0.1674], ["N", "2i", 0.331, 0.2952, 0.6438], ["N", "2i", 0.3373, 0.0228, 0.4117], ["N", "2i", 0.3488, 0.5686, 0.9075]], "relaxed_in": "r²SCAN", "starting_structure": "a calculated one from the Materials Project"}, "values": {"band_gap_in_mBJ_in_eV": 4.14, "excess_of_the_least_direct_gap_over_the_band_gap_in_mBJ_in_eV": 0.1}, "notes_on_the_results": {"notes": ["Band gap in mBJ, by VASP, on the structure that r²SCAN gave: 4.14 eV, indirect, from a point near k = (0.13, 0.33, 0.5) to the zone-boundary point k = (0.5, 0.5, 0.5). The least direct gap is 4.24 eV, at a point near k = (0.22, 0.4, 0.55). Here k is in the reciprocal axes of the conventional cell.", "The potential's strength c, which follows from the cell's mean of |∇ρ|/ρ, is 1.30. Becke and Johnson's own potential has c = 1.", "Band gap in r²SCAN itself, by our DFT code in the ground state: 3.45 eV, indirect, from a point near k = (0.13, 0.33, 0.5) to the zone-boundary point k = (0.5, 0.5, 0.5)."]}, "run_times": {"this_calculation": ["VASP, mBJ ground state and band-edge search (36 atoms, 30 k-points): 18 min on 16 vCPUs (Intel Xeon)."]}}